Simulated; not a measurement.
{"formula": "Ca3Mg2Cu2Sb4", "space_group": "P-3m1", "property": "lattice thermal conductivity", "of": {"temperature_K": 600}, "method": {"name": "the phonons' Boltzmann equation with three-phonon, four-phonon and isotope scattering, and wave-like tunnelling between branches, on forces from r²SCAN+rVV10", "program": "The DFT code, phono3py 4.13 and FourPhonon 1.3, with our own scripts for the force constants", "known_error": "In our test of r²SCAN near 300 K on 44 crystals that are bonded in three dimensions, it lay typically 13% above single crystals' measured values and 50% above polycrystals', and one in ten was off by a factor of 2."}, "notes": ["The crystal is taken as perfectly ordered, and any mixing of its elements on one kind of site, as in a solid solution, would usually lower the conductivity, and greatly if their masses differ widely.", "The conductivity is a mean over directions, for the perfect lattice as it is at 0 K, whether or not that survives to this temperature.", "The force constants were fitted to the forces in 92 randomly displaced supercells, with Born charges found by perturbation theory with r²SCAN.", "The strongest bonds set the cubic forces' share, which says little of a loosely held atom.", "The carriers' medians are weighted by the heat that each mode carries, and that of the free path needn't be the product of the other two. These medians follow whichever modes still carry the heat, so more scattering can raise them.", "The carriers' speed along a direction is only its part that way, and the figures that name no direction are of the mean.", "Branches are counted from the lowest at each wavevector.", "The phonons' mesh has 845 wavevectors, and a listed mode's share of the heat is that of all its equivalent wavevectors together. The modes nearest Γ also stand for the longer waves that the mesh misses, so their shares, and those of the lowest frequencies, depend on the mesh. The four-phonon rates are sampled at random, so the lifetime and share of a mode that is scattered mostly that way can be far off.", "Tunnelling between branches is in the conductivity, and is left out of the shares of the heat and of the medians.", "An element's sites are numbered in the order in which the structure lists them.", "Wavevectors q are in the reciprocal axes of the conventional cell.", "The values leave out spin–orbit coupling.", "The remaining notes are on the crystal's structure and ground state.", "With spin–orbit coupling a gap in r²SCAN+rVV10 is usually too narrow, so it needn't be nearer the real one than the gap without."], "caution": "The crystal's structure or ground state is in some doubt; see the notes after the results.", "values": {"conductivity_W_per_m_K": 1.5, "conductivity_by_axis_W_per_m_K": {"a": 1.8, "b": 1.8, "c": 0.86}, "isotopically_pure_conductivity_W_per_m_K": 1.5, "conductivity_in_100_nm_grains_W_per_m_K": 1.2, "conductivity_by_axis_within_one_100_nm_grain_W_per_m_K": {"a": 1.5, "b": 1.5, "c": 0.68}, "frequency_below_which_heat_is_carried_in_100_nm_grains_cm-1": {"50%": 59, "90%": 113}, "percent_of_heat_by_the_lowest_three_branches_in_100_nm_grains": 45, "lattice_thermal_diffusivity_mm2_per_s": 0.91, "isochoric_heat_capacity_MJ_per_m3_K": 1.63, "heat_carriers": {"median_free_path_nm": 11, "median_speed_km_per_s": 2.3, "median_lifetime_ps": 4.8, "percent_of_heat_capacity_that_carries_half_the_heat": 1.2}, "heat_carriers_along_the_best_direction": {"median_speed_km_per_s": 1.7, "median_lifetime_ps": 4.1, "percent_of_heat_capacity_that_carries_half_the_heat": 0.96}, "heat_carriers_along_the_worst_direction": {"median_speed_km_per_s": 1.8, "median_lifetime_ps": 7.2, "percent_of_heat_capacity_that_carries_half_the_heat": 0.3}, "frequency_below_which_heat_is_carried_cm-1": {"50%": 49, "90%": 105}, "percent_of_heat_by_frequency_cm-1": {"0 to 20": 10, "20 to 40": 32, "40 to 60": 18, "60 to 80": 15, "80 to 100": 11, "100 to 120": 7, "120 to 140": 1, "140 to 160": 1, "over 160": 5}, "percent_of_heat_by_branch": {"1": 13, "2": 18, "3": 23, "4": 6, "5": 7, "6": 3, "7 to 33": 30}, "modes_that_carry_the_most_heat": [{"branch": 3, "at": "q = (1/13, 0, 0)", "equivalent_wavevectors": 6, "frequency_cm-1": 32, "speed_km_per_s": 4.8, "lifetime_ps": 22, "percent_of_heat": 8.3}, {"branch": 3, "at": "q = (0, 1/13, 1/5)", "equivalent_wavevectors": 6, "frequency_cm-1": 36, "speed_km_per_s": 4.5, "lifetime_ps": 14, "percent_of_heat": 3.8}, {"branch": 2, "at": "q = (1/13, 0, 0)", "equivalent_wavevectors": 6, "frequency_cm-1": 18, "speed_km_per_s": 2.6, "lifetime_ps": 33, "percent_of_heat": 3.8}, {"branch": 3, "at": "q = (1/13, 0, 1/5)", "equivalent_wavevectors": 6, "frequency_cm-1": 37, "speed_km_per_s": 4.6, "lifetime_ps": 9.2, "percent_of_heat": 2.6}, {"branch": 3, "at": "q = (0, 0, 1/5)", "equivalent_wavevectors": 2, "frequency_cm-1": 16, "speed_km_per_s": 3.8, "lifetime_ps": 50, "percent_of_heat": 2.5}, {"branch": 2, "at": "q = (1/13, 0, 1/5)", "equivalent_wavevectors": 6, "frequency_cm-1": 20, "speed_km_per_s": 2.5, "lifetime_ps": 27, "percent_of_heat": 2.2}, {"branch": 5, "at": "q = (1/13, 1/13, 1/5)", "equivalent_wavevectors": 12, "frequency_cm-1": 56, "speed_km_per_s": 3.8, "lifetime_ps": 5.7, "percent_of_heat": 1.7}, {"branch": 1, "at": "q = (1/13, 0, 1/5)", "equivalent_wavevectors": 6, "frequency_cm-1": 20, "speed_km_per_s": 2.4, "lifetime_ps": 22, "percent_of_heat": 1.6}], "heat_capacity_weighted_anharmonic_linewidth_percent_of_frequency": 3.8, "cubic_forces_at_classical_thermal_displacements_percent_of_harmonic": 30, "four_phonon_percent_of_heat_carrying_phonons_scattering": 15, "tunnelling_percent_of_conductivity": 11}, "structure": {"cell": {"a": 4.508, "c": 15.697}, "sites": [["Ca", "1a", 0, 0, 0], ["Ca", "2c", 0, 0, 0.2564], ["Mg", "2d", "1/3", "2/3", 0.4381], ["Cu", "2d", "1/3", "2/3", 0.8702], ["Sb", "2d", "1/3", "2/3", 0.1278], ["Sb", "2d", "1/3", "2/3", 0.6244]], "relaxed_in": "r²SCAN+rVV10", "starting_structure": "a calculated one from the Alexandria database"}, "ground_state": {"method": "r²SCAN+rVV10", "program": "dft", "energy_above_hull_meV_per_atom": 13, "magnetic_order": "none"}, "notes_on_the_results": {"notes": ["The conductivity would be 19% higher without four-phonon scattering, and 1% lower in the relaxation-time approximation.", "Our own correction for the longest sound waves, which phono3py's mesh samples poorly, gives 11% of the conductivity.", "The grains' walls are taken to scatter every phonon. The conductivity in grains includes 0.17 W/(m K) of tunnelling, which was calculated again with the walls' scattering added to the modes' widths. The values by axis within one grain include tunnelling.", "Tunnelling isn't calculated again for the mean values without four-phonon scattering and with one isotope of each element, but is held at 0.17 W/(m K).", "By the fitted force constants, the lowest optical mode at Γ is 51 cm⁻¹, moving the atoms mostly perpendicular to c, with 60% of its kinetic energy on Sb (42% on Sb1 and 18% on Sb2), 26% on Cu and 12% on Ca (12% on Ca2); and the lowest mode of the waves that double the cell, at A, is 28 cm⁻¹, moving the atoms mostly perpendicular to c, with 56% of its kinetic energy on Sb (50% on Sb1), 27% on Cu and 16% on Ca. Under 40 cm⁻¹ the fit can be off by tens of cm⁻¹, and can hide a weak instability. A mode can be low because its atoms are heavy, so these shares needn't show which atom is held most loosely.", "A separate calculation of its harmonic spectrum, by frozen waves, found no imaginary mode at its own wavevectors.", "The remaining notes are on the crystal's structure and ground state.", "In r²SCAN+rVV10, a gap as narrow as this crystal's is often half the real one, or less."]}, "run_times": {"this_property": ["Drawing of randomly displaced supercells: 1 s on 4 vCPUs (AMD EPYC).", "r²SCAN+rVV10 single point, 96 runs: from 18 s (33 atoms, 24 k-points) to 63 s (55 atoms, 24 k-points) on 16 vCPUs (AMD EPYC), summing to 61 min.", "r²SCAN DFPT permittivity and Born charges with their ground state (11 atoms, 98 k-points, 300-point k-mesh for the density and further k-points of its own for the field's response): 1.9 min on 16 vCPUs (AMD EPYC).", "phono3py and FourPhonon, phonon Boltzmann transport with three-phonon scattering and randomly sampled four-phonon processes, after a fit of force constants to given forces (11 atoms, 845 three-phonon q-points): 5.3 min on 16 vCPUs (AMD EPYC).", "Together these used 18 vCPU-hours."]}}